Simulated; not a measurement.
{"formula": "ScGa2AlS6", "space_group": "C2/c", "property": "relaxed structure and formation energy", "method": {"name": "r²SCAN", "program": "dft", "known_error": "On compounds other than oxides and halides in our tests, it missed measured formation enthalpies by 0.06 eV per atom and volumes by 1.6% on average. Its competing phases and elements may have used one too. Put on one zero, their energies agreed within 0.13 meV per atom in nine of ten, but about one magnetic run in fifty ended in another state."}, "notes": ["A learned potential took the relaxation's first steps, and DFT finished it. No distortion of lower symmetry was looked for, except any that an order of spins or orbitals brings, so the crystal may be unstable against one.", "The hull is built from a list of measured and predicted phases of these elements, in the same method. Most of those were relaxed by a learned potential and then loosely by DFT, which in a few left the potential's cell as it was.", "In our tests the cohesive energies of 22 transition metals missed by 0.4 eV per atom on average, and a compound carries its elements' errors in proportion.", "A label such as S1 counts that element's sites, in the structure's order.", "Our list of phases has no other structure of this formula, so none was compared.", "The gap in r²SCAN is typically 20 to 30% too narrow, by our tests."], "structure": {"cell": {"a": 11.756, "b": 10.993, "c": 6.317, "beta": 100.45}, "sites": [["Sc", "4e", 0, 0.094, 0.25], ["Ga", "8f", 0.1812, 0.4101, 0.2954], ["Al", "4e", 0, 0.7328, 0.25], ["S", "8f", 0.1162, 0.0945, 0.6376], ["S", "8f", 0.1201, 0.2468, 0.0925], ["S", "8f", 0.13, 0.4111, 0.6266]], "relaxed_in": "r²SCAN", "before_relaxation": {"source": "a calculated one from the Alexandria database", "space_group": "C2/c", "cell": {"a": 11.836, "b": 11.057, "c": 6.357, "beta": 100.45}, "sites": [["Sc", "4e", 0, 0.0938, 0.25], ["Ga", "8f", 0.1805, 0.4098, 0.2945], ["Al", "4e", 0, 0.7336, 0.25], ["S", "8f", 0.1156, 0.0945, 0.6378], ["S", "8f", 0.1202, 0.2456, 0.0912], ["S", "8f", 0.1311, 0.4097, 0.628]]}}, "values": {"formation_energy_eV_per_atom": -1.219, "energy_above_hull_meV_per_atom": 51, "cohesive_energy_eV_per_atom": 4.32, "band_gap_eV": 1.58, "gap_is_direct": false, "least_direct_gap_eV": 1.81, "density_g_per_cm3": 3.34, "volume_Å3_per_atom": 20.07, "magnetic_order": "none", "dimensions_of_bonding": 3, "is_polar": false, "nearest_neighbours_Å": {"Ga–S": 2.25, "Al–S": 2.37, "Sc–S": 2.51}, "neighbours": {"Sc": "6 S (2 at 2.51, 2 at 2.58 and 2 at 2.65 Å) [ScS₆ octahedron, angles 77 to 98°]", "Ga": "4 S at 2.25 to 2.34 Å [GaS₄ tetrahedron, angles 105 to 115°]", "Al": "6 S (2 at 2.37, 2 at 2.42 and 2 at 2.52 Å) [AlS₆ octahedron, angles 82 to 99°]", "S1": "1 Ga at 2.34 Å, 1 Al at 2.52 Å and 2 Sc at 2.58 and 2.65 Å", "S2": "1 Ga at 2.25 Å, 1 Al at 2.37 Å and 1 Sc at 2.51 Å", "S3": "2 Ga at 2.26 and 2.28 Å and 1 Al at 2.42 Å"}, "shortest_distances_of_other_pairs_Å": {"Sc–Al": 3.69, "Ga–Ga": 3.73, "Sc–Sc": 3.77}, "lowest_mixture_of_other_formulas": [{"formula": "GaAlS3", "space_group": "Pnma", "share_of_atoms": 0.5, "formation_energy_eV_per_atom": -1.036, "structure_is_by_analogy": true}, {"formula": "Ga2S3", "space_group": "Cc", "share_of_atoms": 0.25, "formation_energy_eV_per_atom": -0.813, "structure_is_from": "the Materials Project"}, {"formula": "Sc2S3", "space_group": "Fddd", "share_of_atoms": 0.25, "formation_energy_eV_per_atom": -2.197, "structure_is_from": "the Materials Project"}], "energy_above_that_mixture_meV_per_atom": 51}, "notes_on_the_results": {"notes": ["Through its 6 S, Sc shares edges with 2 Sc and 3 Al, and corners with 6 Ga. Through its 4 S, Ga shares corners with 3 Sc, 2 Ga (Ga–S–Ga 110°) and 4 Al. Through its 6 S, Al shares edges with 3 Sc, and corners with 8 Ga.", "The formation energy is relative to hcp Sc (ferromagnetic in r²SCAN, unlike the real metal; the moments lower that metal by about 40 meV per Sc atom), α-Ga, fcc Al and orthorhombic S₈.", "No moments survive from a start with parallel spins.", "The band gap is indirect, from the zone-boundary point k = (1, 0, 0) to a point near k = (0.28, 0.02, −0.47). The least direct gap lies at a point near k = (0.21, 0, −0.37). Here k is in the reciprocal axes of the conventional cell."]}, "run_times": {"relaxation_and_ground_state": ["The learned potential PET-MAD, first guess at the structure, which DFT may not use (20 atoms): 9 s on 4 vCPUs (AMD EPYC).", "r²SCAN single point (20 atoms, 24 k-points, spin-polarised): 22 s on 4 vCPUs (AMD EPYC).", "r²SCAN single point (20 atoms, 108 k-points): 11 s on 16 vCPUs (AMD EPYC).", "r²SCAN relaxation (20 atoms, 24 k-points, 5 steps): 9 s on 16 vCPUs (Intel Xeon).", "r²SCAN single point with band energies, 3 runs (20 atoms, 30 k-points): from 7 s (bands at 33 k-points) to 12 s (bands at 51 k-points) on 16 vCPUs (AMD EPYC), summing to 29 s.", "Together these used 15 vCPU-minutes."]}}